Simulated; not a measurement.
{"formula": "ScHfCu6", "space_group": "Pmm2", "property": "relaxed structure and formation energy", "method": {"name": "r²SCAN", "program": "dft", "known_error": "On alloys and other crystals with few anions or none in our tests, it missed measured formation enthalpies by 0.05 eV per atom and volumes by 1.5% on average. Its competing phases and elements may have used any of our builds. Put on one zero, their energies agreed within 0.13 meV per atom in nine of ten, but about one magnetic run in fifty ended in another state."}, "notes": ["A learned potential took the relaxation's first steps, and DFT finished it. No distortion of lower symmetry was looked for, except any that an order of spins or orbitals brings, so the crystal may be unstable against one.", "The values with spin–orbit coupling rest on a further run, with no atom moved. All the others leave it out.", "The hull is built from a list of measured and predicted phases of these elements, in the same method. Most of those were relaxed by a learned potential and then loosely by DFT, which in a few left the potential's cell as it was.", "In our tests the cohesive energies of 22 transition metals missed by 0.4 eV per atom on average, and a compound carries its elements' errors in proportion.", "The states at the Fermi level are averaged over about 0.1 eV.", "A label such as Cu1 counts that element's sites, in the structure's order.", "The formation energy is relative to hcp Sc (ferromagnetic in r²SCAN, unlike the real metal; the moments lower that metal by about 40 meV per Sc atom), hcp Hf and fcc Cu.", "Our list of phases has no other structure of this formula, so none was compared."], "values": {"formation_energy_eV_per_atom": -0.167, "energy_above_hull_meV_per_atom": 33, "cohesive_energy_eV_per_atom": 4.39, "band_gap_eV": 0.0, "states_at_fermi_level_per_eV_per_atom": 0.43, "unenhanced_sommerfeld_coefficient_mJ_per_K2_per_mol_of_atoms": 1.02, "density_g_per_cm3": 9.05, "volume_Å3_per_atom": 13.88, "magnetic_order": "none", "formation_energy_with_spin_orbit_eV_per_atom": -0.168, "band_gap_with_spin_orbit_eV": 0.0, "states_at_fermi_level_with_spin_orbit_per_eV_per_atom": 0.43, "dimensions_of_bonding": 3, "is_polar": true, "nearest_neighbours_Å": {"Cu–Cu": 2.51, "Hf–Cu": 2.67, "Sc–Cu": 2.67}, "neighbours": {"Sc": "12 Cu at 2.67 to 2.75 Å [anticuboctahedron]", "Hf": "12 Cu at 2.67 to 2.75 Å [anticuboctahedron]", "Cu1": "8 Cu (2 at 2.52, 4 at 2.71 and 2 at 2.79 Å), 2 Hf at 2.70 Å and 2 Sc at 2.75 Å [anticuboctahedron]", "Cu2": "8 Cu (2 at 2.51, 4 at 2.71 and 2 at 2.81 Å), 2 Sc at 2.71 Å and 2 Hf at 2.75 Å [anticuboctahedron]", "Cu3": "8 Cu at 2.52 to 2.83 Å, 2 Sc at 2.67 and 2.72 Å and 2 Hf at 2.72 Å [anticuboctahedron]", "Cu4": "8 Cu at 2.51 to 2.81 Å, 2 Hf at 2.67 and 2.71 Å and 2 Sc at 2.73 Å [anticuboctahedron]"}, "shortest_distances_of_other_pairs_Å": {"Sc–Hf": 3.78}, "lowest_mixture_of_other_formulas": [{"formula": "Sc2Cu7", "space_group": "C2/m", "share_of_atoms": 0.562, "formation_energy_eV_per_atom": -0.219, "structure_is_from": "our own calculations"}, {"formula": "Hf2Cu7", "space_group": "C2/m", "share_of_atoms": 0.291, "formation_energy_eV_per_atom": -0.168, "structure_is_by_analogy": true}, {"formula": "Hf7Cu10", "space_group": "Cmce", "share_of_atoms": 0.147, "formation_energy_eV_per_atom": -0.19, "structure_is_from": "the Materials Project"}], "energy_above_that_mixture_meV_per_atom": 33}, "structure": {"cell": {"a": 4.41, "b": 5.486, "c": 4.588}, "sites": [["Sc", "1a", 0, 0, 0], ["Hf", "1d", 0.5, 0.5, 0.2999], ["Cu", "1b", 0, 0.5, 0.9592], ["Cu", "1c", 0.5, 0, 0.3425], ["Cu", "2g", 0, 0.2578, 0.4927], ["Cu", "2h", 0.5, 0.2448, 0.8045]], "relaxed_in": "r²SCAN", "before_relaxation": {"source": "a calculated one from the Open Quantum Materials Database", "space_group": "Pmm2", "cell": {"a": 4.443, "b": 5.526, "c": 4.601}, "sites": [["Sc", "1a", 0, 0, 0], ["Hf", "1d", 0.5, 0.5, 0.3016], ["Cu", "1b", 0, 0.5, 0.9636], ["Cu", "1c", 0.5, 0, 0.3405], ["Cu", "2g", 0, 0.2589, 0.4924], ["Cu", "2h", 0.5, 0.2441, 0.8068]]}}, "notes_on_the_results": {"notes": ["No lower state came from starting with parallel spins."]}, "run_times": {"relaxation_and_ground_state": ["The learned potential PET-MAD, first guess at the structure, which DFT may not use (8 atoms): 12 s on 4 vCPUs (AMD EPYC).", "r²SCAN single point, 5 runs (8 atoms): from 17 s (300 k-points, light settings) to 36 s (768 k-points) on 4 vCPUs (AMD EPYC), summing to 2.2 min.", "r²SCAN relaxation (8 atoms, 336 k-points, 5 steps): 12 s on 16 vCPUs (AMD EPYC).", "r²SCAN single point with band energies (8 atoms, 360 k-points, bands at 342 k-points): 21 s on 16 vCPUs (AMD EPYC).", "r²SCAN single point with density of states (8 atoms, 192 k-points, 1,536-point k-mesh for the density of states): 40 s on 4 vCPUs (AMD EPYC).", "r²SCAN+SOC single point with density of states (8 atoms, 192 k-points, 1,536-point k-mesh for the density of states): 39 s on 16 vCPUs (AMD EPYC).", "Together these used 31 vCPU-minutes."]}}